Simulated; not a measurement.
{"formula": "Ba2MgUO6", "space_group": "Fm-3m", "property": "vacancy", "of": {"defect": "U vacancy", "charge": 0}, "method": {"name": "r²SCAN supercell, relaxed in a fixed cell", "program": "dft", "known_error": "In 25 pure metals the vacancy's energy was 0.3 eV from the measured one on average and up to 1.1 eV off, and five vacancies other than O's in compounds with a gap were 0.2 to 1.1 eV too low; no alloy or metallic compound was checked, and of magnetic compounds only two oxides, whose O vacancies were 0.3 and 0.9 eV too high."}, "notes": ["It is in a supercell of 60 atoms that repeats every 10.3 Å.", "In the compound the chemical potential of U is at most its element's, and wherever it is lower, the vacancy costs less by as much.", "Only the neutral defect was calculated, though in a crystal with a gap a charged one may cost less.", "The values leave out spin–orbit coupling.", "The remaining notes are on the crystal's structure and ground state.", "Where empty 5f levels set the gap, that in r²SCAN can be far narrower than a hybrid functional's, and we haven't tested it against measurement.", "With spin–orbit coupling a gap in r²SCAN is usually too narrow, so it needn't be nearer the real one than the gap without."], "caution": "Some of these results are doubtful; see the notes after them.", "structure": {"cell": {"a": 8.391}, "sites": [["Ba", "8c", 0.25, 0.25, 0.25], ["Mg", "4a", 0, 0, 0], ["U", "4b", 0.5, 0.5, 0.5], ["O", "24e", 0.2518, 0, 0]], "relaxed_in": "r²SCAN", "starting_structure": "a calculated one from the Materials Project"}, "values": {"formation_energy_with_its_atom_put_in_its_element_eV": 18.97, "the_same_with_no_atom_moved_eV": 22.38, "element_as": "α-U (space group Cmcm)", "change_of_net_moment_muB": 0.0}, "ground_state": {"method": "r²SCAN", "program": "dft", "energy_above_hull_meV_per_atom": 0, "magnetic_order": "none"}, "notes_on_the_results": {"notes": ["Relaxing moves the nearest atoms: 6 O by between 1.10 Å inwards and 0.20 Å outwards. That counts only the distance from the site, and the whole move is up to 1.63 Å. The distances that shorten by 0.4 Å or more, to under 3.6 Å, are 1 Ba–Ba from 4.20 to 3.59 Å, 2 O–O from 2.95 to 1.37 Å, 1 Ba–O from 5.13 to 3.44 Å, 1 O–O from 2.95 to 2.26 Å, 1 O–O from 2.99 to 2.57 Å and 1 O–O from 4.17 to 2.94 Å.", "Some of its spins oppose each other, with up to 0.7 μB on one atom. The crystal's gap in r²SCAN is 2.31 eV, and the vacancy leaves 4.0 electrons in it, about 0.4 eV above the valence band, and 2.0 empty states in it, about 1.0 eV above the valence band. Further filled levels lie up to about 0.3 eV above the valence band.", "Many real oxides, nitrides and halides trap a hole on one or two anions beside a cation's vacancy, and a functional without exact exchange tends to spread it. So such a vacancy's empty levels may lie much deeper in the gap, and nothing here shows that it is a shallow acceptor.", "One Ba lies 7.0 Å away, about as far as the supercell reaches, yet its bond to one O, which is 4.7 Å from the defect, goes from 2.98 to 3.14 Å. So the distortion may be that of the defect and its copies together, and a lone one's may differ. A learned potential (PET-OMat) gave DFT its first guess. It also pushed the atoms around this vacancy to look for other minima, and the lowest that it reached in that way led DFT to a higher form. Four further starting structures for DFT had a new bond or two between the vacancy's anions, or one anion moved into the empty site. One of the first kind gave the lowest form. Also relaxed: the same site from a pushed guess, 0.02 eV higher (its largest move is O's 1.34 Å, its shortest new contact is O–O at 1.35 Å and its highest filled level lies about 0.7 eV above the valence band); the same site from a starting structure with bonded anions, 0.25 eV higher (its largest move is O's 1.40 Å, its shortest new contact is O–O at 1.33 Å and its highest filled level lies about 0.7 eV above the valence band); the same site from a starting structure with an anion in the empty site, 0.36 eV higher (its largest move is O's 2.37 Å, its shortest new contact is O–O at 1.45 Å and its highest filled level lies about 0.6 eV above the valence band); the same site from the undistorted crystal, 1.89 eV higher."]}, "run_times": {"this_property": ["The learned potential PET-OMat, relaxations of a supercell with a vacancy (59 atoms, 1 defect position): 37 s on 16 vCPUs (AMD EPYC).", "r²SCAN relaxation in a fixed cell, 9 runs (8 k-points): from 18 s (60 atoms, 6 steps) to 2.5 min (59 atoms, spin-polarised, 20 steps) on 16 vCPUs (AMD EPYC), summing to 9.3 min.", "r²SCAN single point, 16 runs: from 25 s (59 atoms, 8 k-points, spin-polarised) to 1.7 min (59 atoms, 3×3×3 k-mesh, spin-polarised) on 16 vCPUs (AMD EPYC), summing to 12 min.", "r²SCAN single point, 3 runs: from 10 s (10 atoms, 48 k-points) to 30 s (59 atoms, 8 k-points) on 4 vCPUs, summing to 53 s.", "Together these used 5.8 vCPU-hours.", "Its runs, timed or not, include those on the perfect crystal, but not any shared ones behind its element's energy."]}}